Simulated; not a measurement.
{"formula": "CuPtF6", "space_group": "P-1", "property": "phonon spectrum", "method": {"name": "harmonic phonons by finite displacements in r²SCAN", "program": "The DFT code for the forces and phonopy 4.13 for the interpolation, with our own scripts for the force constants and sums", "known_error": "In our tests of r²SCAN on magnetic insulators, mostly with a U, the highest optical frequency at Γ, without any longitudinal shift, was typically 1% from the measured one and at worst 35% (17 crystals), and the entropy, which lacks the spins' part, up to 22% too low (4)."}, "notes": ["The force constants are from frozen waves at 8 distinct wavevectors, on a superlattice that is at least 9 Å across.", "The LO–TO splitting is from Born charges and ε∞ found by perturbation theory with PBEsol+U, on the crystal as relaxed in PBEsol+U, with a U of 7 eV on Cu, so the longitudinal modes and the highest frequency are less sure than the rest.", "The optical frequencies at Γ are without the shift of the longitudinal modes.", "The sums over the modes are given whether or not the crystal survives to each temperature, and leave out anharmonicity, thermal expansion and the spins' part.", "An instability between the calculated wavevectors could be missed, as could a weak one to a uniform strain.", "The Debye temperature is that of a Debye spectrum with the same mean frequency, and can lie far from the usual one, which rests on the sound waves.", "The dispersion's lines are in the reciprocal axes of the conventional cell, and run from Γ up to the wave that doubles the primitive cell. A point with * is interpolated, which is least sure for the lowest branches, and can make a real mode imaginary. At ζ = 0 the longitudinal modes have their shift for that direction. On a superlattice under 10 Å across, a low mode with * can be off by half or more, as one was in our test of HfVGe. Here the interpolation may well make the lowest modes too soft.", "Wavevectors q are in the reciprocal axes of the conventional cell.", "The values leave out spin–orbit coupling.", "The remaining notes are on the crystal's structure and ground state.", "r²SCAN can choose the wrong magnetic order, or give one to a crystal that really has none."], "caution": "Some of these results are doubtful; see the notes after them.", "structure": {"cell": {"a": 4.939, "b": 4.906, "c": 9.615, "alpha": 75.77, "beta": 75.9, "gamma": 60.15}, "sites": [["Cu", "1a", 0, 0, 0], ["Cu", "1h", 0.5, 0.5, 0.5], ["Pt", "2i", 0.2173, 0.2725, 0.2502], ["F", "2i", 0.053, 0.357, 0.8754], ["F", "2i", 0.1521, 0.7593, 0.6253], ["F", "2i", 0.1944, 0.5432, 0.3732], ["F", "2i", 0.2517, -0.0118, 0.1264], ["F", "2i", 0.4204, 0.7032, 0.8703], ["F", "2i", 0.4905, 0.9057, 0.3727]], "relaxed_in": "r²SCAN", "starting_structure": "a measured one from the Crystallography Open Database"}, "values": {"has_imaginary_modes": false, "highest_frequency_cm-1": 632, "optical_frequencies_at_gamma_cm-1": [33, 82, 107, 112, 121, 135, 145, 146, 156, 164, 190, 200, 202, 205, 215, 221, 222, 224, 236, 242, 249, 250, 251, 264, 268, 292, 299, 301, 330, 337, 364, 382, 394, 489, 543, 548, 559, 560, 563, 571, 581, 592, 592, 596, 627], "highest_longitudinal_frequency_at_gamma_cm-1": 632, "frequencies_at_zone_boundary_cm-1": {"q = (0, 0, 1/2)": [21, 32, 44, 52, 70, 70, 114, 117, 135, 142, 159, 162, 187, 188, 190, 192, 211, 212, 219, 226, 227, 228, 249, 254, 259, 262, 266, 267, 275, 283, 317, 337, 338, 364, 380, 393, 502, 524, 547, 554, 574, 578, 584, 585, 592, 593, 626, 626], "q = (1/2, 1/2, 0)": [43, 68, 71, 91, 91, 104, 110, 120, 122, 128, 129, 147, 158, 167, 177, 191, 197, 205, 215, 217, 240, 240, 249, 254, 255, 256, 270, 273, 291, 295, 299, 329, 347, 367, 386, 397, 491, 546, 556, 560, 563, 572, 575, 582, 594, 597, 600, 617], "q = (1/2, 0, 1/2)": [49, 62, 68, 93, 95, 107, 108, 115, 121, 126, 132, 141, 169, 170, 182, 191, 196, 201, 214, 214, 236, 241, 251, 253, 256, 263, 270, 270, 284, 301, 309, 317, 347, 360, 387, 399, 492, 546, 548, 562, 564, 568, 574, 583, 593, 597, 602, 615], "q = (0, 1/2, 1/2)": [50, 67, 68, 88, 91, 108, 114, 119, 119, 134, 134, 142, 162, 174, 179, 190, 196, 197, 215, 217, 232, 238, 246, 248, 259, 264, 268, 274, 280, 302, 305, 332, 344, 368, 384, 398, 492, 546, 561, 561, 565, 568, 571, 585, 595, 597, 599, 616], "q = (1/2, 0, 0)": [50, 68, 72, 80, 87, 98, 115, 123, 131, 133, 140, 140, 156, 166, 181, 186, 189, 199, 223, 228, 235, 244, 246, 256, 259, 263, 265, 272, 274, 287, 321, 330, 337, 363, 385, 399, 505, 529, 550, 557, 574, 575, 580, 581, 590, 599, 603, 607], "q = (1/2, 1/2, 1/2)": [62, 62, 72, 78, 89, 96, 115, 125, 128, 134, 136, 141, 156, 166, 178, 180, 190, 200, 224, 232, 234, 240, 248, 251, 257, 260, 268, 280, 280, 286, 308, 340, 343, 364, 388, 393, 514, 535, 550, 558, 569, 578, 579, 581, 592, 595, 606, 607], "q = (0, 1/2, 0)": [69, 71, 74, 76, 86, 94, 117, 123, 127, 131, 135, 144, 157, 165, 182, 188, 194, 194, 226, 229, 232, 233, 247, 249, 256, 265, 266, 266, 288, 292, 312, 332, 349, 366, 383, 396, 514, 534, 551, 556, 570, 578, 582, 583, 594, 597, 602, 606]}, "dispersion_cm-1": {"(ζ, 0, 0)": {"ζ = 0": [0, 0, 0, 33, 82, 107, 112, 121, 135, 145, 146, 159, 166, 196, 202, 204, 209, 215, 221, 222, 224, 236, 242, 249, 250, 251, 264, 269, 293, 299, 303, 330, 337, 364, 384, 396, 489, 543, 548, 559, 561, 571, 580, 592, 592, 593, 627, 628], "ζ = 1/4*": [21, 34, 63, 70, 79, 106, 112, 125, 129, 137, 152, 157, 161, 174, 184, 192, 198, 206, 222, 227, 232, 241, 243, 248, 255, 261, 266, 271, 285, 291, 311, 330, 340, 363, 384, 396, 499, 535, 550, 556, 564, 572, 580, 583, 594, 597, 616, 620], "ζ = 1/2": [50, 68, 72, 80, 87, 98, 115, 123, 131, 133, 140, 140, 156, 166, 181, 186, 189, 199, 223, 228, 235, 244, 246, 256, 259, 263, 265, 272, 274, 287, 321, 330, 337, 363, 385, 399, 505, 529, 550, 557, 574, 575, 580, 581, 590, 599, 603, 607]}, "(0, ζ, 0)": {"ζ = 0": [0, 0, 0, 33, 82, 107, 112, 121, 135, 145, 147, 157, 167, 194, 201, 205, 211, 215, 221, 222, 224, 236, 242, 249, 250, 251, 264, 270, 293, 299, 302, 330, 337, 367, 382, 398, 489, 543, 548, 560, 563, 571, 581, 592, 592, 596, 621, 627], "ζ = 1/4*": [30, 37, 60, 74, 84, 103, 112, 125, 131, 141, 146, 159, 166, 177, 182, 192, 196, 201, 219, 225, 229, 236, 246, 250, 254, 262, 264, 271, 283, 294, 319, 333, 337, 366, 381, 397, 510, 535, 545, 558, 565, 570, 576, 590, 596, 597, 615, 618], "ζ = 1/2": [69, 71, 74, 76, 86, 94, 117, 123, 127, 131, 135, 144, 157, 165, 182, 188, 194, 194, 226, 229, 232, 233, 247, 249, 256, 265, 266, 266, 288, 292, 312, 332, 349, 366, 383, 396, 514, 534, 551, 556, 570, 578, 582, 583, 594, 597, 602, 606]}, "(0, 0, ζ)": {"ζ = 0": [0, 0, 0, 33, 82, 108, 112, 121, 135, 145, 146, 156, 164, 190, 201, 205, 215, 218, 222, 224, 224, 236, 242, 250, 251, 251, 264, 268, 292, 299, 302, 330, 337, 367, 382, 394, 489, 543, 548, 559, 563, 571, 581, 590, 592, 594, 627, 630], "ζ = 1/4*": [14, 22, 34, 36, 70, 102, 112, 115, 134, 143, 157, 160, 168, 189, 197, 207, 208, 215, 219, 223, 225, 234, 249, 250, 254, 255, 265, 267, 280, 294, 311, 333, 338, 365, 381, 393, 494, 535, 546, 558, 567, 577, 580, 589, 592, 593, 626, 628], "ζ = 1/2": [21, 32, 44, 52, 70, 70, 114, 117, 135, 142, 159, 162, 187, 188, 190, 192, 211, 212, 219, 226, 227, 228, 249, 254, 259, 262, 266, 267, 275, 283, 317, 337, 338, 364, 380, 393, 502, 524, 547, 554, 574, 578, 584, 585, 592, 593, 626, 626]}}, "density_of_states": {"bin_width_cm-1": 40, "percent_of_modes": [1, 6, 7, 11, 10, 9, 14, 6, 4, 6, 0, 0, 2, 6, 13, 4]}, "mean_frequency_cm-1": 299, "mean_frequency_by_element_cm-1": {"Cu": 209, "Pt": 193, "F": 332}, "debye_temperature_of_the_mean_frequency_K": 574, "widest_gap_cm-1": 90, "branch_groups": [{"branches": 33, "range_cm-1": [0, 349], "kinetic_energy_percent": {"F": 70, "Cu": 16, "Pt": 15}}, {"branches": 1, "range_cm-1": [358, 371], "kinetic_energy_percent": {"F": 73, "Cu": 23}}, {"branches": 2, "range_cm-1": [380, 399], "kinetic_energy_percent": {"F": 69, "Cu": 26}}, {"branches": 1, "range_cm-1": [489, 517], "kinetic_energy_percent": {"F": 84, "Pt": 16}}, {"branches": 11, "range_cm-1": [524, 632], "kinetic_energy_percent": {"F": 92}}], "zero_point_energy_meV_per_atom": 55.6, "vibrational_free_energy_meV_per_atom": {"50 K": 55, "100 K": 53, "200 K": 41, "298 K": 21, "600 K": -80, "1000 K": -270}, "vibrational_entropy_J_per_K_mol_atoms": {"50 K": 2.1, "100 K": 6.8, "200 K": 16.1, "298 K": 23.7, "600 K": 39.2, "1000 K": 51.5}, "isochoric_heat_capacity_J_per_K_mol_atoms": {"50 K": 4.0, "100 K": 9.9, "200 K": 17.0, "298 K": 20.4, "600 K": 23.6, "1000 K": 24.4}, "isochoric_specific_heat_at_298_K_J_per_g_K": 0.438, "mean_on_site_force_constant_N_per_m": {"Cu": 205, "Pt": 802, "F": 158}, "rms_displacement_along_one_axis_at_298_K_Å": null, "rms_displacement_along_one_axis_at_0_K_Å": null, "rms_displacement_by_axis_at_298_K_Å": null}, "ground_state": {"method": "r²SCAN", "program": "dft", "energy_above_hull_meV_per_atom": 0, "magnetic_order": "ferromagnetic", "kind_of_order_is_decided_in_this_method": false}, "notes_on_the_results": {"notes": ["No mode is imaginary at the wavevectors that were calculated. Between them the interpolation dips to 11i cm⁻¹ in a few modes, which is probably its own error. Calculated directly at q = (1/8, 0, −1/8), where it gave 10i, the lowest mode is 17 cm⁻¹.", "The zone's boundary is listed only where a wave doubles the cell. The softest mode there has 56% of its kinetic energy on Pt, 33% on F and 11% on Cu, and moves the atoms mostly along b.", "The displacements are unsettled and may be far off, and the sums at 50 to 200 K are less sure than the rest, since they rest on the longest waves, which the interpolation makes too soft.", "The forces are those of its calculated ferromagnetic order at 0 K.", "The remaining notes are on the crystal's structure and ground state.", "The magnetic order is undecided, since the lowest states are too close to rank with confidence.", "Without a U, the gap in r²SCAN of a compound with moments on an open d shell can be several times too narrow."]}, "run_times": {"this_property": ["r²SCAN single point, 235 runs (spin-polarised): from 40 s (16 atoms, 288 k-points) to 4.2 min (32 atoms, 240 k-points) on 16 vCPUs (AMD EPYC), summing to 9.6 h.", "r²SCAN single point, 24 runs (128 atoms, 36 k-points, spin-polarised): 4.8 to 6.4 min each on 32 vCPUs (AMD EPYC), summing to 2.2 h.", "PBEsol+U single point, 4 runs (16 atoms, spin-polarised): from 10 s (32 k-points, light settings) to 20 s (60 k-points) on 4 vCPUs (AMD EPYC), summing to 58 s.", "PBEsol+U single point (16 atoms, 224 k-points, spin-polarised): 27 s on 16 vCPUs (AMD EPYC).", "PBEsol+U search for the lowest filling of the orbitals, 2 runs (16 atoms, 18 k-points, spin-polarised, light settings): 10 to 37 s each on 4 vCPUs (AMD EPYC).", "PBEsol+U relaxation (16 atoms, 60 k-points, spin-polarised, 11 steps): 26 s on 16 vCPUs (AMD EPYC).", "PBEsol+U single point with band energies, 3 runs (16 atoms, 224 k-points, spin-polarised): from 18 s (bands at 30 k-points) to 31 s (bands at 213 k-points) on 16 vCPUs (AMD EPYC), summing to 73 s.", "PBEsol+U DFPT permittivity and Born charges with their ground state (16 atoms, 140 k-points, 320-point k-mesh for the field's response in a reduced basis, spin-polarised): 8.2 min on 16 vCPUs (AMD EPYC).", "phonopy, phonon spectrum and thermal properties from given force constants (16 atoms): 8 s on 4 vCPUs (AMD EPYC).", "phonopy, phonon density of states from given force constants (16 atoms): 4 s on 4 vCPUs (AMD EPYC).", "phonopy, phonon dispersion from given force constants (16 atoms): 2 s on 4 vCPUs (AMD EPYC).", "Together these used 225 vCPU-hours."]}}